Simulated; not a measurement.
{"formula": "Sr5W3O14", "space_group": "Cc", "property": "second-order optical susceptibility", "method": {"name": "r²SCAN perturbation theory to third order, for the electrons at low frequency with the ions held", "program": "The DFT code, with our own scripts for the figures over directions", "known_error": "In our tests on 17 crystals with gaps over 1.5 eV in r²SCAN, a main entry was typically 15% from the one measured with infrared light and at worst 3 times it, in NaNO₂, and small entries were far rougher."}, "notes": ["The response has local fields but no excitons, and keeps r²SCAN's own gap, which is about 2.8 eV on its k-mesh, though a mesh can miss the band edges.", "d is half of χ⁽²⁾, in Voigt's notation with x, y and z along a, b and c. Symmetry, and Kleinman's at low frequency, gives the entries that aren't listed, and all change sign in the inverted crystal.", "A powder's d is Kurtz and Perry's root mean square over orientations, which ignores phase matching. The largest d is a size, without its sign.", "Miller's ratio is the powder's d over the cube of the mean linear susceptibility.", "The values leave out spin–orbit coupling.", "The remaining notes are on the crystal's structure and ground state.", "The crystal's structure is within 0.1 Å of space group Aea2.", "The gap in r²SCAN is typically 20 to 30% too narrow, by our tests."], "caution": "Some of these results are doubtful; see the notes after them.", "values": {"powder_d_pm_per_V": 0.8, "largest_d_with_pump_and_harmonic_polarised_alike_pm_per_V": 1.3, "light_polarised_for_that_d": "along a", "d_pm_per_V": {"d11": 1.3, "d12": 0.63, "d13": 0.22, "d32": 0.03, "d31": 0.03, "d33": 0.01}, "refractive_indices_for_light_polarised": {"along c": 2.014, "along a": 2.023, "along b": 2.037}, "miller_ratio_pm_per_V": 0.027}, "structure": {"cell": {"a": 10.821, "b": 10.727, "c": 10.876, "beta": 89.99}, "sites": [["Sr", "4a", 0, 0.0003, 0], ["Sr", "4a", -0.0001, 0.5004, 0.0533], ["Sr", "4a", 0.0041, 0.2516, 0.278], ["Sr", "4a", 0.2417, 0.2637, 0.5362], ["Sr", "4a", 0.241, 0.2364, 0.0174], ["W", "4a", 0.2428, 0.4916, 0.7743], ["W", "4a", 0.2428, 0.0086, 0.779], ["W", "4a", 0.484, 0.25, 0.2766], ["O", "4a", 0.0111, 0.2049, 0.6122], ["O", "4a", 0.011, 0.2952, 0.941], ["O", "4a", 0.1266, 0.1275, 0.8214], ["O", "4a", 0.1267, 0.3724, 0.7321], ["O", "4a", 0.1522, 0.431, 0.4026], ["O", "4a", 0.1528, 0.0682, 0.1505], ["O", "4a", 0.1703, 0.3878, 0.168], ["O", "4a", 0.1709, 0.1121, 0.3854], ["O", "4a", 0.336, 0.39, 0.8854], ["O", "4a", 0.3364, 0.1103, 0.6681], ["O", "4a", 0.3531, 0.4316, 0.6521], ["O", "4a", 0.3535, 0.0695, 0.9011], ["O", "4a", 0.3748, 0.1286, 0.2324], ["O", "4a", 0.3746, 0.3712, 0.3209]], "relaxed_in": "r²SCAN", "starting_structure": "a calculated one from the Materials Project"}, "ground_state": {"method": "r²SCAN", "program": "dft", "energy_above_hull_meV_per_atom": 68, "magnetic_order": "none"}, "notes_on_the_results": {"notes": ["A polar vibration, at 4 cm⁻¹, is too near zero to tell whether the crystal would distort."]}, "run_times": {"this_property": ["r²SCAN DFPT Raman tensors and χ⁽²⁾ with their ground state (44 atoms, 2×2×2 k-mesh, 18-point k-mesh for the density and further k-points of its own for the field's response): 4.5 min on 16 vCPUs (AMD EPYC)."]}}